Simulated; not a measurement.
{"material": "amorphous SiO₂/largely crystalline HfO₂ with an oxide layer of 50% Ca and 50% Pr", "family": "dipole layers between amorphous silica and largely crystalline hafnia", "design": {"dopant": "Pr", "codopant": "Ca", "share": 50}, "added_cations_1e14_per_cm2": {"Ca": 3.63, "Pr": 3.63}, "method": "Learned potentials made this structure. NEP89 quenched the two films, and PET-MAD relaxed them, and then, with every mass set to 25 u, melted the middle of the stack at 5000 K, held it at 3200 K for 4.5 ps, cooled it to 1400 K in 9 ps and then to 100 K, and relaxed it. r²SCAN in our DFT code at 500 eV (PAW, Γ point, dipole correction) then relaxed it for up to 12 steps, towards 0.12 eV/Å. Atoms tagged 0 stayed where the potentials put them, and those tagged 2 moved as one body. The undoped stacks' and crystalline oxides' values were calculated beforehand in our DFT code, with the same PAW files. A threshold shift is the vacuum step of a blank, which is the same stack with a layer of HfO₂, less this stack's. The learned potential is poor for open 4f shells, so it melted La in place of Pr, and only the DFT relaxation tells the two apart. There Pr is trivalent, with its 4f electrons held in the core, so their levels are left out of the gap.", "check_against_measurements": "This method missed its check: for six elements, differences between mean shifts were 0.32 V off, where 0.25 was allowed and predicting no change gives 0.44. That supports a large change's direction, and not its size. The other quantities are unchecked. No measured shift was compared for Ca. No measured shift was compared for Pr.", "limits": "There is no silicon channel, gate metal or fixed charge, and the layer was put at the interface by hand. The potentials have no explicit long-range electrostatics. PET-MAD's energies favour large dipoles more than r²SCAN's do, so it probably exaggerates differences between layers. The slab's free faces can set its gap. The melt's height is fixed by an assumed volume for each oxide, which the added thickness mostly repeats.", "note": "This is one small glass. Its step scatters from glass to glass by 0.6 to 1.2 V, depending on the layer, so only the mean of many is a prediction. A state's shares are as our DFT code divides it among the atoms, and another division would give other shares.", "caution": "Some of these results are doubtful; see the notes after them.", "zero_of_the_shifts": "The blank only adds HfO₂ to HfO₂, which should shift nothing, yet its vacuum step lies 0.26 ± 0.05 V from that of the stack with no layer, for an unknown cause. So the zero of these shifts is unsure by about that much, and those from the blank were mostly more negative than the measured ones.", "threshold_shift_of_all_cells_V": {"mean": -0.807, "standard_error": 0.086, "cells": 125, "mean_from_the_stack_with_no_layer": -0.549}, "r2SCAN": {"vacuum_step_hafnia_less_silica_eV": -1.43, "slab_gap_eV": 3.876, "highest_filled_state_shares": {"O": 0.95, "Si": 0.04, "Hf": 0.0, "Ca": 0.01, "Pr": 0.0}, "lowest_empty_state_shares": {"O": 0.4, "Si": 0.0, "Hf": 0.6, "Ca": 0.0, "Pr": 0.0}, "threshold_shift_V": -0.163, "largest_force_left_eV_per_angstrom": 0.063, "dopants": {"Ca": {"effective_coordination_number": 4.0, "oxygen_bond_angstrom": 2.294, "share_of_its_oxygens_on_Si": 0.69, "share_of_its_oxygens_on_Hf": 0.44}, "Pr": {"effective_coordination_number": 6.05, "oxygen_bond_angstrom": 2.449, "share_of_its_oxygens_on_Si": 0.6, "share_of_its_oxygens_on_Hf": 0.52}}, "Si_O_Si_bridges": 40, "oxygens_on_one_Si": 16, "O_O_bonds": 0}, "structure_from_the_learned_potentials": {"cell_angstrom": [10.5, 10.5, 29.0], "elements": "O O O Si O O Si O O Si Si Si O O Si Si O Si O Si O Si Si Si O O Si O Si O O O Si Si O O Si O O Si O O Si O O O O O O O O O O Si O Si Si O O Si O O O O O O O O Si O O O O O O O Hf Hf Hf Hf Hf Hf O Hf O Hf O O O O Hf O Hf O O O Hf O O Hf O O O O O O Hf Hf O O O O Hf Hf O O O O O O O O O O Hf O O O O O Hf Hf Hf Hf O Hf O Hf O O O O O Hf Ca Pr O O O Pr Ca O O O Pr O Ca Pr O Ca O O", "tags": "100100001000001110111101111100100010100001000010111100110001100001110101211222212111111212221122221122111111212121212111212221212211222212121221111111111111111111", "positions_angstrom": [[3.596, 0.978, 16.48], [1.394, 6.51, 7.393], [8.62, 4.161, 5.136], [0.523, 6.532, 10.911], [8.257, 10.079, 8.675], [5.277, 7.773, 5.608], [3.845, 8.242, 6.175], [9.301, 0.424, 6.574], [5.024, 8.55, 9.925], [4.896, 7.31, 8.886], [1.675, 0.043, 8.761], [8.517, 4.153, 8.264], [9.757, 8.275, 7.307], [2.667, 0.768, 7.724], [8.358, 10.094, 10.33], [7.183, 2.38, 10.948], [5.96, 2.3, 11.97], [6.628, 7.547, 6.461], [4.476, 5.977, 9.583], [4.882, 0.528, 15.553], [3.984, 2.334, 9.842], [5.612, 8.916, 11.365], [4.367, 3.67, 6.178], [1.11, 6.317, 15.093], [9.858, 9.708, 10.855], [9.648, 5.965, 11.658], [8.348, 5.109, 11.212], [1.173, 7.965, 11.547], [2.022, 5.938, 6.01], [6.277, 7.185, 8.028], [7.212, 9.204, 11.103], [3.202, 4.806, 6.044], [3.911, 0.792, 6.714], [8.727, 9.536, 7.225], [6.561, 2.625, 9.447], [3.847, 7.892, 7.779], [0.892, 9.6, 11.398], [3.892, 2.138, 5.756], [4.679, 3.568, 7.768], [0.535, 7.675, 8.114], [0.061, 2.708, 6.304], [8.195, 3.522, 11.596], [7.195, 4.681, 5.806], [7.486, 8.92, 6.394], [1.434, 8.998, 8.357], [0.747, 5.16, 5.294], [1.48, 10.237, 12.742], [3.81, 9.864, 5.933], [10.462, 7.071, 9.473], [8.124, 1.089, 10.847], [5.162, 6.924, 17.859], [4.64, 10.002, 12.045], [7.202, 4.192, 7.344], [10.064, 4.243, 5.955], [7.061, 5.746, 11.974], [3.462, 4.779, 14.16], [5.148, 2.332, 8.696], [7.341, 6.294, 5.745], [0.371, 0.977, 8.56], [6.055, 6.34, 13.094], [1.921, 10.444, 10.352], [2.702, 7.331, 5.421], [9.688, 4.899, 7.407], [8.979, 2.593, 8.38], [5.714, 4.137, 5.328], [1.592, 5.394, 10.811], [2.824, 3.488, 13.443], [8.285, 5.026, 9.593], [9.943, 1.676, 7.429], [4.904, 5.175, 13.419], [5.21, 1.019, 7.71], [5.357, 7.656, 12.432], [10.036, 0.8, 23.864], [3.024, 9.566, 20.12], [1.353, 4.025, 17.922], [1.287, 3.193, 21.848], [3.039, 4.611, 22.33], [1.287, 1.948, 23.436], [8.292, 7.193, 23.439], [8.44, 0.836, 16.076], [6.539, 4.612, 22.329], [8.321, 3.054, 19.69], [8.224, 9.632, 18.287], [8.323, 8.153, 19.655], [9.996, 1.901, 19.998], [3.061, 0.107, 18.218], [6.597, 4.389, 20.254], [8.298, 8.442, 21.857], [1.594, 1.371, 18.786], [1.288, 5.721, 22.049], [10.039, 9.857, 22.342], [1.29, 8.442, 21.856], [1.2, 3.175, 19.716], [1.168, 9.339, 18.096], [10.042, 8.489, 23.819], [3.038, 8.491, 23.812], [8.288, 1.946, 23.434], [3.036, 3.243, 23.804], [10.139, 7.138, 19.427], [6.56, 5.608, 18.559], [10.037, 3.242, 23.81], [4.787, 0.472, 22.046], [8.072, 4.272, 18.094], [8.776, 9.402, 15.506], [4.973, 1.575, 14.352], [6.57, 7.054, 20.023], [4.77, 8.093, 19.637], [0.387, 8.991, 16.017], [4.79, 5.725, 22.041], [10.046, 4.386, 20.105], [6.536, 3.242, 23.8], [6.491, 9.574, 20.206], [3.036, 9.859, 22.338], [6.447, 0.395, 18.692], [3.043, 6.048, 23.858], [6.648, 1.903, 19.979], [8.29, 0.469, 22.05], [5.08, 4.246, 18.177], [10.052, 9.568, 20.222], [3.045, 3.998, 20.169], [3.038, 0.802, 23.86], [7.991, 6.969, 17.839], [1.286, 0.47, 22.051], [4.785, 3.199, 21.846], [6.538, 9.86, 22.338], [10.396, 0.597, 16.64], [6.54, 6.049, 23.857], [1.299, 6.998, 16.635], [8.294, 3.193, 21.848], [8.29, 5.722, 22.046], [10.134, 0.422, 18.687], [4.891, 3.126, 19.768], [4.786, 1.948, 23.43], [4.791, 7.195, 23.436], [10.039, 6.047, 23.862], [10.04, 4.608, 22.334], [2.96, 7.042, 19.51], [1.29, 7.194, 23.44], [2.526, 6.2, 14.175], [6.541, 8.491, 23.81], [4.454, 1.352, 18.995], [4.789, 8.447, 21.854], [6.536, 0.802, 23.858], [1.334, 8.156, 19.786], [6.557, 3.136, 13.952], [3.714, 1.629, 12.123], [3.557, 4.444, 15.728], [4.874, 9.479, 18.158], [8.337, 1.561, 18.087], [6.691, 8.25, 16.121], [3.006, 4.502, 9.481], [0.469, 4.883, 15.378], [4.838, 9.462, 15.09], [6.726, 6.67, 14.504], [3.005, 8.673, 13.61], [8.297, 2.182, 14.802], [3.257, 5.539, 17.688], [10.003, 5.471, 17.643], [2.0, 9.647, 15.352], [1.873, 2.927, 15.807], [0.346, 7.595, 14.463], [6.325, 0.534, 16.506]]}, "structure_after_r2SCAN": {"cell_angstrom": [10.5, 10.5, 29.0], "elements": "O O O Si O O Si O O Si Si Si O O Si Si O Si O Si O Si Si Si O O Si O Si O O O Si Si O O Si O O Si O O Si O O O O O O O O O O Si O Si Si O O Si O O O O O O O O Si O O O O O O O Hf Hf Hf Hf Hf Hf O Hf O Hf O O O O Hf O Hf O O O Hf O O Hf O O O O O O Hf Hf O O O O Hf Hf O O O O O O O O O O Hf O O O O O Hf Hf Hf Hf O Hf O Hf O O O O O Hf Ca Pr O O O Pr Ca O O O Pr O Ca Pr O Ca O O", "tags": "100100001000001110111101111100100010100001000010111100110001100001110101211222212111111212221122221122111111212121212111212221212211222212121221111111111111111111", "positions_angstrom": [[3.811, 0.703, 16.415], [1.394, 6.51, 7.393], [8.62, 4.161, 5.136], [0.565, 6.534, 10.915], [8.257, 10.079, 8.675], [5.277, 7.773, 5.608], [3.845, 8.242, 6.175], [9.301, 0.424, 6.574], [5.054, 8.533, 9.936], [4.896, 7.31, 8.886], [1.675, 0.043, 8.761], [8.517, 4.153, 8.264], [9.757, 8.275, 7.307], [2.667, 0.768, 7.724], [8.388, 10.051, 10.332], [7.211, 2.358, 10.921], [6.006, 2.29, 11.961], [6.628, 7.547, 6.461], [4.484, 5.978, 9.582], [5.066, 0.248, 15.457], [4.004, 2.296, 9.853], [5.682, 8.806, 11.381], [4.367, 3.67, 6.178], [1.232, 6.084, 15.01], [9.907, 9.72, 10.869], [9.717, 5.911, 11.653], [8.424, 5.057, 11.196], [1.22, 7.966, 11.541], [2.022, 5.938, 6.01], [6.277, 7.185, 8.028], [7.276, 9.113, 11.11], [3.202, 4.806, 6.044], [3.911, 0.792, 6.714], [8.727, 9.536, 7.225], [6.568, 2.626, 9.435], [3.847, 7.892, 7.779], [0.946, 9.602, 11.412], [3.892, 2.138, 5.756], [4.679, 3.568, 7.768], [0.535, 7.675, 8.114], [0.061, 2.708, 6.304], [8.28, 3.462, 11.539], [7.195, 4.681, 5.806], [7.486, 8.92, 6.394], [1.434, 8.998, 8.357], [0.747, 5.16, 5.294], [1.606, 10.191, 12.751], [3.81, 9.864, 5.933], [10.487, 7.066, 9.483], [8.097, 1.032, 10.845], [5.397, 6.592, 17.775], [4.703, 9.862, 12.097], [7.202, 4.192, 7.344], [10.064, 4.243, 5.955], [7.141, 5.686, 11.939], [3.574, 4.581, 14.063], [5.148, 2.332, 8.696], [7.341, 6.294, 5.745], [0.371, 0.977, 8.56], [6.106, 6.187, 13.058], [1.952, 10.456, 10.35], [2.702, 7.331, 5.421], [9.688, 4.899, 7.407], [8.979, 2.593, 8.38], [5.714, 4.137, 5.328], [1.664, 5.427, 10.836], [2.9, 3.296, 13.364], [8.312, 5.03, 9.584], [9.943, 1.676, 7.429], [4.972, 4.997, 13.284], [5.21, 1.019, 7.71], [5.412, 7.519, 12.414], [10.288, 0.411, 23.767], [3.273, 9.219, 20.018], [1.588, 3.692, 17.822], [1.539, 2.804, 21.751], [3.291, 4.221, 22.232], [1.539, 1.558, 23.339], [8.545, 6.803, 23.342], [8.613, 0.547, 15.976], [6.791, 4.222, 22.232], [8.548, 2.708, 19.583], [8.466, 9.301, 18.21], [8.564, 7.803, 19.553], [10.222, 1.559, 19.891], [3.276, -0.236, 18.1], [6.838, 4.042, 20.149], [8.55, 8.052, 21.76], [1.834, 1.032, 18.701], [1.54, 5.332, 21.952], [10.292, 9.467, 22.245], [1.542, 8.053, 21.759], [1.441, 2.824, 19.606], [1.374, 9.034, 18.013], [10.295, 8.1, 23.722], [3.29, 8.101, 23.715], [8.54, 1.556, 23.337], [3.288, 2.854, 23.707], [10.389, 6.797, 19.342], [6.805, 5.271, 18.459], [10.289, 2.852, 23.712], [5.04, 0.083, 21.948], [8.316, 3.935, 17.992], [8.912, 9.115, 15.433], [5.122, 1.34, 14.297], [6.81, 6.697, 19.938], [5.01, 7.751, 19.538], [0.545, 8.72, 15.943], [5.042, 5.336, 21.944], [10.287, 4.035, 19.996], [6.788, 2.853, 23.703], [6.729, 9.218, 20.106], [3.288, 9.47, 22.241], [6.663, 0.069, 18.617], [3.295, 5.659, 23.76], [6.875, 1.558, 19.91], [8.542, 0.079, 21.953], [5.328, 3.897, 18.07], [10.297, 9.223, 20.134], [3.289, 3.646, 20.072], [3.29, 0.413, 23.763], [8.226, 6.649, 17.748], [1.538, 0.081, 21.954], [5.038, 2.809, 21.749], [6.79, 9.47, 22.24], [10.579, 0.309, 16.549], [6.792, 5.659, 23.76], [1.399, 6.736, 16.56], [8.546, 2.804, 21.751], [8.543, 5.332, 21.948], [10.342, 0.083, 18.591], [5.128, 2.775, 19.664], [5.039, 1.559, 23.333], [5.043, 6.805, 23.338], [10.291, 5.657, 23.764], [10.292, 4.219, 22.237], [3.194, 6.713, 19.4], [1.542, 6.804, 23.343], [2.658, 6.001, 14.111], [6.793, 8.101, 23.712], [4.687, 1.003, 18.898], [5.041, 8.058, 21.756], [6.788, 0.412, 23.761], [1.572, 7.834, 19.686], [6.673, 2.931, 13.978], [3.809, 1.491, 12.077], [3.732, 4.208, 15.616], [5.116, 9.136, 18.049], [8.52, 1.227, 18.004], [6.832, 8.013, 16.102], [3.067, 4.462, 9.572], [0.595, 4.647, 15.295], [4.994, 9.187, 14.995], [6.748, 6.436, 14.496], [3.104, 8.484, 13.502], [8.422, 1.896, 14.716], [3.501, 5.197, 17.619], [10.246, 5.155, 17.605], [2.192, 9.366, 15.352], [2.051, 2.66, 15.692], [0.501, 7.375, 14.362], [6.512, 0.217, 16.409]]}, "notes_on_the_results": {"known_limit": "Where our DFT code holds a lanthanide's 4f shell in the core, it uses pslibrary's PAW files with an added f projector. That projector was set by agreement with VASP, so a repeat in VASP isn't wholly independent. "}, "run_times": ["melt and quench of 2 cells with the learned potential PET-MAD, 64 runs (162 atoms): 2,072 to 5,404 s each on 4 vCPUs (AMD EPYC, Intel Xeon).", "r²SCAN relaxation in our DFT code, 126 runs (162 atoms): 146 to 1,388 s each on 16 vCPUs (AMD EPYC, Intel Xeon).", "HSE06 single point in our DFT code, 4 runs (162 atoms): 453 to 1,267 s each on 16 vCPUs (AMD EPYC, Intel Xeon)."]}